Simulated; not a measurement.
{"film": "amorphous In–Ga–Zn oxide (In:Ga:Zn = 3:1:2)", "defect": "one added H", "method": "Plane-wave PAW DFT in VASP 6.6.1, with the potentials In_d, Ga_d_GW, Zn, O and H, at 450 eV, in a periodic amorphous cell of about 72 metal atoms, made self-consistent at the one k-point (¼, ¼, ¼). Each run begins with a rough one in PBEsol, which in a charged cell gives a BRMIX warning, as it starts from neutral atoms. Every run is a single point at a structure that r²SCAN relaxed in our DFT code, in a cell that a learned potential had quenched. A defect's structure is a minimum from a search about one site. It needn't be the lowest there, nor its charge the stable one. The cell has one defect for about 100 O, and a uniform background cancels any charge. Its O are matched to the perfect film's by the least movement, which also names any vacant site, and a distance from the defect is from the nearest of that site and its H. r²SCAN and LAK are meta-GGAs, and HSE06 is a screened hybrid. A shift is a core electron's binding energy, as XPS sees it, less its element's mean in the perfect cell. An initial-state shift has no hole, and is that of the depth of r²SCAN's 1s level, for the metals too. A shift with the hole comes from the cost in total energy of taking an electron from one atom's O 1s, In 3d, Ga 2p or Zn 2p shell and out of the cell, while the valence electrons relax, without spin, and the atoms and the other core electrons are held. That cost less the 1s level's depth is set against its mean over eight O, or two atoms of that metal, drawn at random from the perfect cell, and the difference is added to the initial-state shift. A defect's cell is aligned with the perfect one on the levels of the half of the atoms that lie furthest from the defect. The atoms described are any hydroxyl's O, the nearest metal to any H on metal and, where electrons are trapped, the nearby metal or pair of metals whose spheres gain most s electrons in r²SCAN. Beside an H, those must also match the metals that hold the electrons in our DFT code. If that leaves no O or no metal, the most changed one is added, which is that within 4 Å whose 1s level the defect moves most, up or down. In, Ga and Zn count as bonded to O within 2.65, 2.35 and 2.5 Å, and to H within 2.45, 2.2 and 2.25, and H to O within 1.3.", "film's_making": "The film is modelled by 7 cubic, periodic and stoichiometric cells of 168 atoms, with no surface and no hydrogen of their own. A learned potential cooled each from a melt, at 10 K/ps from 1,900 to 700 K, at no pressure. 1 more of this film's cells was dropped for beginning to crystallise. r²SCAN relaxed the cells to zero pressure, though a cube keeps a shear stress of about 1 GPa, and aged them: it put a vacancy (neutral, and +2) or a proton at each O, or a hydride beside each metal atom, relaxed, undid that and relaxed again, and kept any form that was over 0.04 eV lower with no O–O or metal–metal bond. A wider search can still find lower ones. A sputtered or ALD film isn't made so, and its structure may differ.", "known_errors": "An initial-state shift can have the wrong sign beside a defect: in our first 450 or so defects, r²SCAN's hole added 0.4 to 1.0 eV at a hydroxyl, and took 0.3 to 1.0 eV from a metal with trapped electrons, 0.2 ± 0.1 from a hydride's metal and 0.1 ± 0.2 from an O beside a vacancy. Beside a charged defect that was alone, with no free carriers, the shifts would be roughly 0.2 eV higher for each positive charge and lower for each negative one, which can be 100% of them, and that isn't added. The few drawn atoms leave the zero of the shifts with a hole unsure by about 0.04 eV, or 8% of a shift of 0.5 eV. In five defects' cells, a cutoff of 600 eV or four k-points moved r²SCAN's shifts by at most 0.01 eV, or 2% of their mean size. Between gases, such shifts were within about 5% of those of PySCF with all electrons, though each metal had only two or three gases. No larger cell was tried, and no second code has repeated a film.", "lab_check": "Against hydroxyls' measured O 1s shifts in eight crystalline hydroxides and oxyhydroxides, r²SCAN's were 14% (0.16 eV) off on average, mostly too small, which passes our bar of 25%. LAK's and HSE06's were 12% off. In amorphous InGaZnO₄, ZnGa₂O₄ and ZnAl₂O₄, seven separations of O 1s from a metal's line, less the same in that metal's own oxide, were 92% (0.23 eV) off in r²SCAN, which misses that bar, though the sources themselves scatter by 0.1 to 0.3 eV. The shifts of metal–metal bonds in GaSe and InSe had the right sign and were 33% too small, but are too few for a test. No shift at a vacancy or a hydride was checked.", "series": "XPS shifts: added H atoms in amorphous In–Ga–Zn oxide (In:Ga:Zn = 3:1:2)", "cell": {"name": "cell 5, site 79", "atoms_with_no_defect": "In36 Ga12 Zn24 O96", "side_Å": 13.01, "film's_density_g/cm³": 6.19}, "charge": "−1", "hydrogen_is": "a hydroxyl", "atoms_within_4_Å_of_the_defect_or_described_below,_by_their_numbers_in_this_cell,_xyz_in_Å": "H 168: 0.00 0.00 0.00; O 149: 0.57 -0.66 -0.44; O 133: -0.42 1.12 1.61; Zn 62: 1.46 -1.78 0.88; O 159: -2.07 1.52 -0.77; O 97: 2.00 1.85 -0.45; Ga 37: 2.54 0.26 -1.29; In 20: 0.06 -1.65 -2.37; Ga 45: -1.91 2.00 1.02; In 24: 1.56 1.97 1.68; Zn 61: -0.24 -0.16 3.10; O 79: -1.68 -1.57 2.22; Zn 65: -2.21 -2.44 0.49; O 107: -1.38 -0.34 -3.07; O 74: 1.36 -1.48 2.76; O 112: 3.20 -1.35 -0.26; O 105: 2.00 -0.63 -2.80; O 162: -1.29 -3.05 -1.28; In 35: -3.08 0.14 -1.89; O 138: -3.47 -1.12 -0.28; Zn 57: 1.42 3.16 -1.90", "about_this_form": ["In r²SCAN this form's highest filled level lies over the conduction edge or within 0.3 eV of it, so in a larger cell the band may take its electrons.", "Its H is bonded as at charge +1, and metals nearby trap the two further electrons. Except in Ga-rich films with no In, such forms nearly always lie over their site's form at +1 in HSE06, even with the Fermi level at the conduction edge."], "atoms": [{"line": "O 1s of atom 149", "is": "a hydroxyl's O", "neighbours_(and_how_many_O_each_metal_has)": "Zn at 1.94 Å (4 O), In at 2.23 Å (6 O), Ga at 2.33 Å (5 O); H at 0.980 Å", "from_the_defect_Å": 0.98, "in_the_perfect_film": "Zn at 1.92 Å (4 O), Ga at 1.92 Å (5 O), In at 2.05 Å (6 O)", "moved_from_there_Å": 0.44, "initial-state_shift_in_r²SCAN_eV": 1.0, "of_which_the_change_from_the_perfect_film_eV": 1.48, "shift_with_the_hole_eV": {"r²SCAN": 1.61, "LAK": 1.73, "HSE06": 1.6}}, {"line": "In 3d of atom 24", "is": "a metal with a share of the trapped electrons", "neighbours": "O at 2.08, 2.16, 2.17 and 2.57 Å; nearest metal Zn at 3.14 Å", "from_the_defect_Å": 3.02, "in_the_perfect_film": "O at 2.05, 2.07, 2.09, 2.15 and 2.33 Å; nearest metal Zn at 3.11 Å", "moved_from_there_Å": 0.26, "s_electrons_gained_in_r²SCAN": 0.18, "initial-state_shift_in_r²SCAN_eV": 0.08, "of_which_the_change_from_the_perfect_film_eV": 0.03, "shift_with_the_hole_eV": {"r²SCAN": -0.9, "LAK": -0.94, "HSE06": -1.05}}], "other_atoms_within_4_Å": {"columns": "the atom (and its neighbours), its distance from the defect in Å, its initial-state shift in r²SCAN, and the change in that from the perfect film, in eV", "rows": ["O 133 (InGaZn) 2.00 -0.09 0.34", "Zn 62 (4 O) 2.46 0.62 0.51", "O 159 (In2Ga) 2.68 -0.03 0.04", "O 97 (In2GaZn) 2.76 0.43 0.32", "Ga 37 (5 O) 2.85 0.68 0.49", "In 20 (6 O) 2.89 -0.22 0.09", "Ga 45 (4 O) 2.95 -0.15 0.15", "Zn 61 (5 O, was 6 O) 3.11 0.00 0.34", "O 79 (InZn3) 3.20 0.02 0.34", "Zn 65 (4 O) 3.32 0.29 0.37", "O 107 (In2Ga) 3.38 -0.47 -0.17", "O 74 (In2Zn2) 3.41 0.33 0.19", "O 112 (Ga2Zn2) 3.48 1.33 0.72", "O 105 (InGaZn, was InGaZn2) 3.50 0.12 0.34", "O 162 (In3Zn) 3.55 0.16 0.05", "In 35 (4 O, was 5 O) 3.61 0.01 0.08", "O 138 (InGaZn) 3.66 0.16 0.24", "Zn 57 (4 O) 3.95 0.04 0.31"]}, "initial-state_shifts_in_r²SCAN_of_the_cell's_95_O_other_than_a_hydroxyl's": {"mean_change_from_the_perfect_film_of_the_10_within_4_Å_eV": 0.24, "greatest_eV": {"here": 1.33, "at_the_same_sites_in_the_perfect_film": 0.76}, "number_over_+0.8_eV": {"here": 3, "at_the_same_sites_in_the_perfect_film": 0}}, "rough_addition_to_the_shifts_beside_the_defect_if_it_were_alone,_with_no_background_or_free_carriers,_as_a_point_charge_in_the_film's_calculated_static_permittivity_eV": -0.19, "mean_seconds_for_one_hole_on_16_vCPUs,_with_the_last_two_starting_from_r²SCAN's_orbitals": {"the start in PBEsol": 252, "r²SCAN": 403, "LAK": 514, "HSE06": 2518}, "run_times": ["r²SCAN ground state, with core levels and field gradients, in VASP, 2 runs (168 to 169 atoms): 627 to 686 s each on 16 vCPUs (AMD EPYC).", "single points with a core hole in r²SCAN, then LAK, then HSE06, in VASP, 2 runs (169 atoms): 3,315 to 4,060 s each on 16 vCPUs (AMD EPYC, Intel Xeon).", "LAK ground state, with core levels and field gradients, in VASP (169 atoms): 1,566 s on 16 vCPUs (AMD EPYC).", "HSE06 ground state, with core levels and field gradients, in VASP (169 atoms): 4,738 s on 16 vCPUs (Intel Xeon)."]}